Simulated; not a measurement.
{"subject": "Zn₂SnO₄ with In on 12.5% of the Zn sites (3.1×10²¹ cm⁻³)", "series": ["Dopants on 12.5% of the Zn sites of Zn₂SnO₄ (3.1×10²¹ cm⁻³)", "In on Zn in Zn₂SnO₄"], "host": {"name": "Zn₂SnO₄", "space_group": "P4_122", "conventional_vectors_ang": {"a": [6.133, 0.0, 0.0], "b": [0.0, 6.133, 0.0], "c": [0.0, 0.0, 8.615]}, "about": "Its lattice was relaxed beforehand in our DFT code, with r²SCAN. It's an inverse spinel with its octahedral Zn and Sn ordered.", "conduction_edge_at": "Γ", "valence_edge_at": "0.56 of the way from Γ to Z"}, "cell": {"about": "One neutral dopant in a periodic cell with the undoped lattice, so the dopants form an ordered array, all of them substitutional, with no pairs, clusters or compensating defects. It doesn't show whether so much can be dissolved, or how much of it would be active in a real sample. In particular, one neutral dopant can't form a negative DX centre by taking another's electron.", "formula": "Zn7Sn4O16In", "nearest_dopants_apart_ang": 6.1, "vectors_ang": [[6.133, 0.0, 0.0], [0.0, 6.133, 0.0], [0.0, 0.0, 8.615]]}, "structure": {"method": "r²SCAN in VASP 6.6.1 (our patched build), on a k-mesh of 4×4×4, shifted off Γ, with our own optimiser. PBEsol first relaxed 12 starts with no symmetry in a cell of 56 atoms: the dopant on each of the 2 distinct sites, and on the best one or two, with its neighbours moved out or in, with a bond broken in either of two ways, and shaken. r²SCAN then relaxed the lowest few there, each with the symmetry that it nearly had, and the best once more with no symmetry and a bond stretched. The lowest, and up to three others that might be lower at this concentration, were then relaxed in this cell. A form with less symmetry is taken only if it's lower by about 0.03 eV. In r²SCAN, a dopant whose valence differs from the replaced atom's began with a moment, and unless one is given lost it, or was lower without it. A hybrid's own relaxation, which wasn't run, might trap a carrier that this leaves free.", "site": "Zn 4c, beside 4 O", "point_group": "2", "keeps_the_site's_symmetry": true, "dopant's_move_ang": 0.0, "bonds_ang": ["O 2.056", "O 2.056", "O 2.084", "O 2.084"], "the_replaced_atom's_bonds_ang": ["O 1.973", "O 1.973", "O 2.016", "O 2.016"], "atoms_near_the_dopant_ang": ["In 0.000 0.000 0.000", "O -0.002 -1.672 1.196", "O -1.672 -0.002 -1.196", "O 1.699 0.004 -1.206", "O 0.004 1.699 1.206"], "other_forms": [{"energy_over_it_eV": 0.08, "site": "Zn 4a, beside 6 O", "point_group": "2", "keeps_the_site's_symmetry": true, "dopant's_move_ang": 0.01, "bonds_ang": ["O 2.112", "O 2.112", "O 2.152", "O 2.152", "O 2.209", "O 2.209"]}], "notes": ["Another site or form lies close, and the other methods might prefer it."]}, "lattice_strain": {"method": "r²SCAN in VASP 6.6.1 (our patched build): the doped cell's stress, less the undoped cell's and corrected for the plane waves' cutoff and the forces left on its atoms, over the host's stiffness. This is the strain that would free the cell, to first order, averaged over the dopant's orientations. It includes the free carriers' own effect. The bands below are at the undoped lattice, and the gap's further change is the undoped host's under this strain, in r²SCAN.", "known_error": "Against measured lattices, for 17 dopants in Si, Ge, diamond, GaAs, GaSb and two oxides, the median error in the strain over the dopants' density was 0.25 Å³, or 9%, with every sign right, which passed our check. In those oxides, Nb's in SrTiO₃ was 1% too large, and Sn's in In₂O₃ 37% too small. It has no layered host.", "mean_linear_strain_percent": 1.138, "by_axis_percent": {"across c": 1.147, "along c": 1.121}, "linear_strain_over_the_dopants'_density_ang3": 3.69, "gap's_further_change_eV": -0.141}, "bands": {"method": "Each method is a self-consistent run in VASP 6.6.1 (our patched build) on the structure above, with a Gaussian smearing of 0.08 eV and no spin–orbit coupling. Our own script unfolds its orbitals by projecting them on the host's Bloch states. A doped cell's band edge is where most of the weight of the host's edge state has gone, so the dopant's own states may lie in the gap beyond it. Where the dopant splits degenerate states, an edge or valley is the mean of those that fold onto one k-point of the cell. Changes are from the same cell with no dopant, and an edge's own shift is against the mean potential at the cores of the host's atoms beyond the dopant's neighbours. A share on an atom is that of the weight within all the atoms' spheres. Carriers count as free where over half of their orbital (or 35%, if that gives a whole number of them) lies on the host's few states nearest the edge, or nearly all on its nearest dozen, and the edge itself holds some. Two filled orbitals that share one such state evenly count as one. The plane waves reach 430 eV, with the PAW files In_d_GW, O_GW, Sn_d and Zn_GW. The undoped host's Fermi surface for that many carriers comes from fine k-meshes of its primitive cell, in the same method, at 0 K, and gives the rigid bands' values. The unfolded band's shift and slope at one pair of k-points then give the values with the dopant, and those with the same carriers in a uniform background in its place. Those points lie away from the array's Bragg planes, on HSE06's surface for the nearest of 0.5, 1, 2 or 3 carriers in the cell. An ordered array also slows an orbital just by mixing in the host's states that it folds nearby, as a random alloy wouldn't. So the slope is divided by that which the same mixture of up to 14 of the nearest would have in the rigid bands. The Fermi level and the edges keep the array's repulsion between those states, except among nearly level ones, whose mean is taken. The optical mass is ne²/ε₀ωp², with ωp unscreened, so a measured plasma edge lies lower by about √ε∞. It has no enhancement by phonons. None of these functionals has the carriers' dynamical screening, which narrows a real doped crystal's gap, and only the hybrid has part of their exchange. The absorption edge is the lowest vertical transition that the carriers don't block, whether or not it's allowed, with no excitons or band tails. The band that holds no carriers is taken to shift as its edge does.", "known_error": "The masses missed our check against measured plasma energies: for 10 pairs of host and dopant, HSE06's median error was 32%, and the meta-GGAs' 19 to 34%. In HSE06, Mo in In₂O₃ got no mass, and counts as a miss. P in Ge was within 1%, Sn in In₂O₃ about 10% too light, C in GaAs 45% too heavy, and Nb in SrTiO₃ 65% too light. Two labs' masses for Al in ZnO themselves differ by a factor of 1.8. The rise of the absorption edge, or of the Fermi level over the valence edge, missed our check: for 10 donors in oxides and GaN, HSE06's was always above the measured one, by a median of 0.24 eV, or 82%, and the meta-GGAs' by 0.23 to 0.29 eV. It had the right order in 39 of the 41 pairs of one lab's samples that differ by over 0.05 eV. The gap's narrowing by carriers missed our check: for Si in β-Ga₂O₃ and Zn in GaAs, HSE06 gave only about 12% of that inferred from measurements, and the meta-GGAs about 5%. In our tests on F in ZnO and Al in Si, a cutoff of 620 eV with finer grids moved the meta-GGAs' change of gap, Fermi level and mass by at most 1%. For Al in 54 atoms of Si, a finer k-mesh moved HSE06's by 3%, 1% and under 1%. The array's shape matters. For 147 dopants in two shapes of cell, scaled to one concentration, r²SCAN's change of gap differed by a median of 0.012 eV (28% of it), and for one in ten by over 0.04 eV, or more than its own size. Between two shapes of cell, for 120 donors and acceptors in r²SCAN, the dopant's effect on the Fermi level differed by a median of 0.006 eV (2% of its depth), and for one in ten by over 0.04 eV (9%). Its effect on the mass differed by under 4% of the mass for nine in ten. ", "HSE06, a screened hybrid": {"k_mesh": "3×3×3, through Γ", "spin": "It was run without spin.", "outcome": "Each dopant gives 1 free electron to the host's conduction band, or 3.1×10²¹ cm⁻³.", "undoped_gap_eV": 3.228, "gap_change_eV": -0.541, "conduction_edge": {"shift_eV": -0.646, "weight_kept_percent": 97, "on_the_dopant_percent": 13.0}, "valence_edge": {"shift_eV": -0.105, "weight_kept_percent": 98, "on_the_dopant_percent": 0.5, "split_between": [{"shift_eV": -0.236, "weight_percent": 37}, {"shift_eV": -0.008, "weight_percent": 55}]}, "free_electrons": {"with_the_dopant": {"fermi_level_above_the_conduction_edge_eV": 2.019, "fermi_level_above_the_valence_edge_eV": 4.706, "absorption_edge's_rise_eV": 1.475, "optical_mass_in_electron_masses": 0.528, "unscreened_plasma_energy_eV": 2.84}, "undoped_in_a_uniform_background": {"gap_change_eV": -0.291, "fermi_level_above_the_conduction_edge_eV": 2.056, "absorption_edge's_rise_eV": 1.761, "optical_mass_in_electron_masses": 0.533, "unscreened_plasma_energy_eV": 2.83}, "undoped_with_rigid_bands": {"fermi_level_above_the_conduction_edge_eV": 1.938, "absorption_edge's_rise_eV": 1.935, "optical_mass_in_electron_masses": 0.56, "optical_mass_by_axis": {"across c": 0.571, "along c": 0.54}, "unscreened_plasma_energy_eV": 2.76, "states_at_the_fermi_level_per_eV_cm3": 3.4e+21}}, "band_at_the_fermi_surface": {"slope_over_the_undoped_band's": 1.06, "with_only_the_seven_nearest_put_down_to_the_array": 1.05, "with_the_array's_own_slowing": 1.0, "weight_kept_percent": 91, "on_the_dopant_percent": 15.0, "mostly_in_its_shell": "s", "on_the_replaced_atom_when_undoped_percent": 3.3}, "notes": ["The dopant's effect on the Fermi level's depth is uncertain. Against the uniform background it's -0.04 eV by the sampled k-points, but -0.08 eV by the two cells' own k-meshes, of a depth of 2.02 eV."]}, "r²SCAN, a meta-GGA": {"k_mesh": "6×6×6, shifted off Γ", "spin": "It was run without spin.", "outcome": "Each dopant gives 1 free electron to the host's conduction band, or 3.1×10²¹ cm⁻³.", "undoped_gap_eV": 2.006, "gap_change_eV": -0.287, "conduction_edge": {"shift_eV": -0.384, "weight_kept_percent": 97, "on_the_dopant_percent": 15.0}, "valence_edge": {"shift_eV": -0.097, "weight_kept_percent": 98, "on_the_dopant_percent": 0.4, "split_between": [{"shift_eV": -0.23, "weight_percent": 36}, {"shift_eV": -0.003, "weight_percent": 57}]}, "free_electrons": {"with_the_dopant": {"fermi_level_above_the_conduction_edge_eV": 1.899, "fermi_level_above_the_valence_edge_eV": 3.618, "absorption_edge's_rise_eV": 1.604, "optical_mass_in_electron_masses": 0.579, "unscreened_plasma_energy_eV": 2.71}, "undoped_in_a_uniform_background": {"gap_change_eV": -0.042, "fermi_level_above_the_conduction_edge_eV": 1.935, "absorption_edge's_rise_eV": 1.885, "optical_mass_in_electron_masses": 0.578, "unscreened_plasma_energy_eV": 2.71}, "undoped_with_rigid_bands": {"fermi_level_above_the_conduction_edge_eV": 1.912, "absorption_edge's_rise_eV": 1.904, "optical_mass_in_electron_masses": 0.584, "optical_mass_by_axis": {"across c": 0.594, "along c": 0.564}, "unscreened_plasma_energy_eV": 2.7, "states_at_the_fermi_level_per_eV_cm3": 3.6e+21}, "rigid_bands'_change_with_spin_orbit_coupling": {"fermi_level's_depth_eV": -0.001, "optical_mass_percent": 0}}, "band_at_the_fermi_surface": {"slope_over_the_undoped_band's": 1.01, "with_only_the_seven_nearest_put_down_to_the_array": 1.0, "with_the_array's_own_slowing": 0.96, "weight_kept_percent": 90, "on_the_dopant_percent": 17.0, "mostly_in_its_shell": "s", "on_the_replaced_atom_when_undoped_percent": 3.3}, "notes": ["The dopant's effect on the Fermi level's depth is uncertain, as another method's note shows."]}, "TASK, a meta-GGA made for band gaps": {"k_mesh": "6×6×6, shifted off Γ", "spin": "It was run without spin.", "outcome": "Each dopant gives 1 free electron to the host's conduction band, or 3.1×10²¹ cm⁻³.", "undoped_gap_eV": 2.893, "gap_change_eV": -0.383, "conduction_edge": {"shift_eV": -0.487, "weight_kept_percent": 97, "on_the_dopant_percent": 13.0}, "valence_edge": {"shift_eV": -0.104, "weight_kept_percent": 98, "on_the_dopant_percent": 0.4, "split_between": [{"shift_eV": -0.239, "weight_percent": 35}, {"shift_eV": -0.011, "weight_percent": 57}]}, "free_electrons": {"with_the_dopant": {"fermi_level_above_the_conduction_edge_eV": 1.812, "fermi_level_above_the_valence_edge_eV": 4.322, "absorption_edge's_rise_eV": 1.419, "optical_mass_in_electron_masses": 0.589, "unscreened_plasma_energy_eV": 2.69}, "undoped_in_a_uniform_background": {"gap_change_eV": -0.104, "fermi_level_above_the_conduction_edge_eV": 1.843, "absorption_edge's_rise_eV": 1.728, "optical_mass_in_electron_masses": 0.598, "unscreened_plasma_energy_eV": 2.67}, "undoped_with_rigid_bands": {"fermi_level_above_the_conduction_edge_eV": 1.801, "absorption_edge's_rise_eV": 1.791, "optical_mass_in_electron_masses": 0.612, "optical_mass_by_axis": {"across c": 0.628, "along c": 0.583}, "unscreened_plasma_energy_eV": 2.64, "states_at_the_fermi_level_per_eV_cm3": 3.8e+21}}, "band_at_the_fermi_surface": {"slope_over_the_undoped_band's": 1.04, "with_only_the_seven_nearest_put_down_to_the_array": 1.03, "with_the_array's_own_slowing": 0.98, "weight_kept_percent": 91, "on_the_dopant_percent": 16.0, "mostly_in_its_shell": "s", "on_the_replaced_atom_when_undoped_percent": 3.1}, "notes": ["The dopant's effect on the Fermi level's depth is uncertain, as another method's note shows."]}, "LAK, a meta-GGA made for gaps and bonding": {"k_mesh": "6×6×6, shifted off Γ", "spin": "It was run without spin.", "outcome": "Each dopant gives 1 free electron to the host's conduction band, or 3.1×10²¹ cm⁻³.", "undoped_gap_eV": 2.266, "gap_change_eV": -0.271, "conduction_edge": {"shift_eV": -0.369, "weight_kept_percent": 97, "on_the_dopant_percent": 14.0}, "valence_edge": {"shift_eV": -0.098, "weight_kept_percent": 98, "on_the_dopant_percent": 0.4, "split_between": [{"shift_eV": -0.232, "weight_percent": 36}, {"shift_eV": -0.002, "weight_percent": 57}]}, "free_electrons": {"with_the_dopant": {"fermi_level_above_the_conduction_edge_eV": 1.87, "fermi_level_above_the_valence_edge_eV": 3.865, "absorption_edge's_rise_eV": 1.594, "optical_mass_in_electron_masses": 0.568, "unscreened_plasma_energy_eV": 2.74}, "undoped_in_a_uniform_background": {"gap_change_eV": -0.02, "fermi_level_above_the_conduction_edge_eV": 1.916, "absorption_edge's_rise_eV": 1.891, "optical_mass_in_electron_masses": 0.564, "unscreened_plasma_energy_eV": 2.75}, "undoped_with_rigid_bands": {"fermi_level_above_the_conduction_edge_eV": 1.902, "absorption_edge's_rise_eV": 1.896, "optical_mass_in_electron_masses": 0.568, "optical_mass_by_axis": {"across c": 0.577, "along c": 0.55}, "unscreened_plasma_energy_eV": 2.74, "states_at_the_fermi_level_per_eV_cm3": 3.5e+21}}, "band_at_the_fermi_surface": {"slope_over_the_undoped_band's": 1.0, "with_only_the_seven_nearest_put_down_to_the_array": 0.99, "with_the_array's_own_slowing": 0.94, "weight_kept_percent": 89, "on_the_dopant_percent": 17.0, "mostly_in_its_shell": "s", "on_the_replaced_atom_when_undoped_percent": 3.6}, "notes": ["The dopant's effect on the Fermi level's depth is uncertain, as another method's note shows."]}, "agreement": "The methods agree on the number of free carriers. At the undoped lattice the gap narrows in HSE06, r²SCAN, TASK and LAK. Against the rigid bands', the optical mass changes by no more than 8% in HSE06, r²SCAN, TASK and LAK."}, "repeat_in_a_second_code": {"method": "This case was drawn to be run in PBEsol in both VASP and Quantum ESPRESSO 7.5 (PseudoDojo's norm-conserving potentials, at 90 Ry), on the same structure and k-points. That tests the programs and potentials, and not the functional or our unfolding, since both take VASP's weights. Nor are these strains predictions, as the atoms aren't at rest in PBEsol.", "gap_change_eV": {"VASP": -0.261, "Quantum ESPRESSO": -0.261, "difference_percent": 0}, "conduction_band's_slope_over_the_undoped_one's": {"VASP": 1.011, "Quantum ESPRESSO": 1.014, "difference_percent": 0}, "linear_strain_over_the_dopants'_density_ang3": {"VASP": 3.47, "Quantum ESPRESSO": 3.49, "difference_percent": 1}}, "run_times": ["PBEsol bands of the doped cell in Quantum ESPRESSO (28 atoms): 253 s on 32 vCPUs (Intel Xeon).", "PBEsol bands of the undoped cell in Quantum ESPRESSO (28 atoms): 215 s on 32 vCPUs (AMD EPYC)."]}